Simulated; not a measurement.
{"formula": "Sr3ThS7", "space_group": "Imm2", "property": "electric field gradients and quadrupole couplings", "method": {"name": "r²SCAN+rVV10", "program": "dft", "known_error": "In our tests on 74 crystals, 83 quadrupole couplings of various elements lay typically 10% from the measured ones, and within 25% four times in five, though small ones can be far off."}, "notes": ["The gradients are for atoms at rest. Vzz is the tensor's principal value of largest size. A coupling is the size of eQVzz/h, for the isotope's tabulated quadrupole moment Q (Stone, IAEA, INDC(NDS)-0833, 2021). A site's number counts its element's sites in the structure's order.", "Spin–orbit coupling is left out, which can move the gradients at and beside Th. In our tests it moved some heavy elements' by next to nothing, and Bi's in Bi₂Se₃ by over half.", "We haven't compared a gradient at Th with measurement, so the known error doesn't cover it.", "The remaining notes are on the crystal's structure and ground state.", "The gap in r²SCAN+rVV10 is typically 20 to 30% too narrow, by our tests."], "caution": "Some of these results are doubtful; see the notes after them.", "values": {"sites": {"Sr1": {"Vzz_1e21_V_per_m2": -1.24, "asymmetry": 0.63, "isotope": "87Sr", "quadrupole_coupling_size_MHz": 9.16, "highest_NQR_line_MHz": 1.48}, "Sr2": {"Vzz_1e21_V_per_m2": 1.95, "asymmetry": 0.42, "isotope": "87Sr", "quadrupole_coupling_size_MHz": 14.4, "highest_NQR_line_MHz": 2.37}, "Th": {"Vzz_1e21_V_per_m2": 13.2, "asymmetry": 0.87, "isotope": "229Th", "quadrupole_coupling_size_MHz": 992, "highest_NQR_line_MHz": 268}, "S1": {"Vzz_1e21_V_per_m2": 1.3, "asymmetry": 0.49, "Vzz_axis": "along b (towards a neighbouring Sr)", "isotope": "33S", "quadrupole_coupling_size_MHz": 2.19, "highest_NQR_line_MHz": 1.14}, "S2": {"Vzz_1e21_V_per_m2": 26.8, "asymmetry": 0.1, "Vzz_axis": "towards a neighbouring S", "isotope": "33S", "quadrupole_coupling_size_MHz": 44.9, "highest_NQR_line_MHz": 22.5}, "S3": {"Vzz_1e21_V_per_m2": 1.02, "asymmetry": 0.67, "Vzz_axis": "along a", "isotope": "33S", "quadrupole_coupling_size_MHz": 1.71, "highest_NQR_line_MHz": 0.916}, "S4": {"Vzz_1e21_V_per_m2": 26.0, "asymmetry": 0.11, "Vzz_axis": "along b (towards a neighbouring S)", "isotope": "33S", "quadrupole_coupling_size_MHz": 43.6, "highest_NQR_line_MHz": 21.8}}}, "structure": {"cell": {"a": 5.477, "b": 11.603, "c": 8.853}, "sites": [["Sr", "2a", 0, 0, 0], ["Sr", "4d", 0, 0.2625, 0.2959], ["Th", "2b", 0, 0.5, 0.9072], ["S", "2a", 0, 0, 0.3404], ["S", "4c", 0.3083, 0, 0.7114], ["S", "4d", 0, 0.2616, 0.9508], ["S", "4d", 0, 0.4097, 0.6006]], "relaxed_in": "r²SCAN+rVV10", "starting_structure": "a calculated one, made by putting other elements into a structure from the Materials Project or the Crystallography Open Database and relaxing it with the learned potential PET-OMat"}, "ground_state": {"method": "r²SCAN+rVV10", "program": "dft", "energy_above_hull_meV_per_atom": 13, "magnetic_order": "none"}, "notes_on_the_results": {"notes": ["By Löwdin's projections, S1's p orbital along the axis of Vzz holds 1.60 electrons, and the two across it 1.57 each on average; S2's p orbital along the axis of Vzz holds 1.04 electrons, and the two across it 1.68 each on average; S4's p orbital along the axis of Vzz holds 1.04 electrons, and the two across it 1.68 each on average. These counts move charge from anions to cations, so they compare only between sites with like neighbours, and to about 0.03 electron. In our tests such counts followed large changes of a gradient, but not always those of about 10%.", "Where the asymmetry is near 1, Vzz's sign and axis say little."]}, "run_times": {"this_property": ["r²SCAN+rVV10 single point with electric field gradients (11 atoms, 192 k-points): 33 s on 4 vCPUs (Intel Xeon).", "r²SCAN+rVV10 single point (11 atoms, 192 k-points): 41 s on 4 vCPUs (Intel Xeon).", "Together these used 4.9 vCPU-minutes."]}}